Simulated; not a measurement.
{"formula": "ScP3O9", "space_group": "Cc", "property": "large polarons", "method": {"name": "r²SCAN, by Fröhlich's model and Feynman's solution of it, from the band masses, the Born charges and the vibrations at Γ", "program": "dft", "known_error": "In our tests on six simple semiconductors and halides, the electrons' coupling lay within 20% of the value that follows from measurements in five (listed by Devreese, arXiv:cond-mat/0004497) and was half of it in CuCl (whose measured phonon we took from memory), and holes, edges of d or f bands and compounds of Pb, Bi or Po weren't tested."}, "notes": ["Masses are in electron masses, at the polar phonons' energy from each band edge, and α is the Fröhlich coupling. The model leaves out short-range forces, which can trap a carrier whatever its α.", "Here k is in the reciprocal vectors of the cell that is given.", "The remaining notes are on the crystal's structure and ground state.", "The gap in r²SCAN is typically 20 to 30% too narrow, by our tests."], "caution": "Some of these results are doubtful; see the notes after them.", "values": {"electron_frohlich_coupling": 7.31, "electron_polaron_binding_meV": null, "electron_polaron_mass_m_e": null, "hole_frohlich_coupling": null, "hole_polaron_binding_meV": null, "hole_polaron_mass_m_e": null, "mean_longitudinal_polar_phonon_meV": 86}, "structure": {"cell": {"a": 13.619, "b": 6.569, "c": 9.718, "beta": 127.13}, "sites": [["Sc", "4a", 0, 0.2358, 0], ["P", "4a", 0.1439, 0.1044, 0.829], ["P", "4a", 0.2417, 0.4329, 0.7285], ["P", "4a", 0.3543, 0.0851, 0.6691], ["O", "4a", 0.0397, 0.1228, 0.8393], ["O", "4a", 0.1285, 0.0444, 0.2018], ["O", "4a", 0.1536, 0.4182, 0.0952], ["O", "4a", 0.1709, 0.323, 0.7908], ["O", "4a", 0.2599, 0.2615, 0.6295], ["O", "4a", 0.2692, 0.067, 0.0145], ["O", "4a", 0.3621, 0.4905, 0.3824], ["O", "4a", 0.3974, 0.0217, 0.3318], ["O", "4a", 0.4488, 0.1678, 0.653]], "relaxed_in": "r²SCAN", "starting_structure": "a calculated one from the Materials Cloud three-dimensional crystals database, as copied in the data set Massive Atomic Diversity"}, "ground_state": {"method": "r²SCAN", "program": "dft", "energy_above_hull_meV_per_atom": 8, "magnetic_order": "none"}, "notes_on_the_results": {"notes": ["ε∞ is 2.62 and ε₀ is 6.30, and 1/ε∞ − 1/ε₀, as a mean over directions, is 0.223. The longitudinal polar modes that screen most lie between 43 and 163 meV. One mean stands for them only roughly.", "Electrons, at Γ: the conductivity mass is 6.1, and α uses ⟨√m⟩² = 6.3. Summed over the polar modes, α is 7.31, and with a mean phonon of 86 meV the length √(ħ/2mω) is 2.7 Å. The polaron is bound by 736 meV, and its mass is 250. With the band's anisotropy, the coupling is taken to add to the polaron's mass as α = 8.39 would in a round band. By direction and band, the masses run from about 2.6 to 9.0 or more, so one mass stands for them only roughly. The polaron's binding and mass count as no value, since so strongly coupled a carrier may well trap itself and hop, which a large polaron's model doesn't describe.", "Holes, at a point near k = (0.56, 0, −0.67): the conductivity mass is 4.3, and α uses ⟨√m⟩² = 5.3. Summed over the polar modes, α is 6.70, and with a mean phonon of 86 meV the length √(ħ/2mω) is 2.9 Å. The polaron is bound by 660 meV, and its mass is 120. With the band's anisotropy, the coupling is taken to add to the polaron's mass as α = 7.83 would in a round band. By direction and band, the masses run from about 2.6 to 11 or more, so one mass stands for them only roughly. The polaron's binding and mass are unsure, since so strongly coupled a carrier may well trap itself and hop, which a large polaron's model doesn't describe. None of these numbers for the holes counts as a value, since in r²SCAN another valley at a point near k = (0, 0.61, 0), or a flat stretch of the band, lies within 0.05 eV of their edge, and the model leaves that out.", "The remaining notes are on the crystal's structure and ground state.", "The crystal lies 8 meV per atom above another structure of this formula, one from the Materials Project in space group I-43d."]}, "run_times": {"this_property": ["r²SCAN DFPT Γ-point phonons, permittivity and Born charges with their ground state (26 atoms, 36 k-points, further k-points of its own for the field's response): 69 s on 16 vCPUs (AMD EPYC).", "r²SCAN single point with band energies, 3 runs (26 atoms, 36 k-points): from 9 s (bands at 15 k-points) to 50 s (bands at 197 k-points) on 16 vCPUs (AMD EPYC), summing to 89 s.", "r²SCAN single point with band energies, 2 runs (26 atoms, 36 k-points): 19 s (bands at 1 k-point) and 23 s (bands at 9 k-points) on 4 vCPUs (AMD EPYC).", "Together these used 45 vCPU-minutes."]}}